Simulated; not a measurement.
{"formula": "YBi", "space_group": "P6_3/mmc", "property": "plasma frequency and Fermi velocity", "method": {"name": "r²SCAN+rVV10", "program": "The DFT code and BoltzTraP2 26.3.1", "known_error": "In our tests on 28 metals, its plasma frequencies missed the measured ones by 13% in the median and were mostly too high, most of all in the magnets Fe and FeSn, at 1.7 and 2.6 times the measured."}, "notes": ["BoltzTraP2 interpolated the bands from 336 irreducible k-points. The sums over the Fermi surface are at 300 K, without spin–orbit coupling. The plasma frequency is Drude's, unscreened. All electrons are taken to have one mean free path λ, which isn't calculated. Correlations that make electrons heavier are left out."], "structure": {"cell": {"a": 4.422, "c": 7.563}, "sites": [["Y", "2a", 0, 0, 0], ["Bi", "2c", "1/3", "2/3", 0.25]], "relaxed_in": "r²SCAN+rVV10", "starting_structure": "a calculated one from the Alexandria database"}, "values": {"plasma_frequency_eV": 1.83, "rms_fermi_velocity_1e5_m_per_s": 5.51, "resistivity_times_mean_free_path_1e-16_ohm_m2": 86.6, "lowest_plasma_frequency_eV": 1.52, "highest_plasma_frequency_eV": 1.97, "resistivity_times_mean_free_path_along_best_axis_1e-16_ohm_m2": 76.1, "resistivity_times_mean_free_path_along_worst_axis_1e-16_ohm_m2": 120}, "ground_state": {"method": "r²SCAN+rVV10", "program": "dft", "energy_above_hull_meV_per_atom": 65, "magnetic_order": "none"}, "notes_on_the_results": {"notes": ["The plasma frequency is 1.97 eV in the ab plane and 1.52 along c, with a root mean square of 1.83. On their own k-mesh, these sums have 0.14 states per eV and atom at the Fermi level.", "The resistivity times λ is 76.1 × 10⁻¹⁶ Ω m² in the ab plane and 120 along c, with a harmonic mean of 86.6.", "The remaining notes are on the crystal's structure and ground state.", "The crystal lies 65 meV per atom above another structure of this formula, one from the Materials Project in space group Fm-3m.", "Spin–orbit coupling takes the ground state's density of states at the Fermi level from 0.14 to 0.17 per eV per atom."]}, "run_times": {"this_property": ["r²SCAN+rVV10 single point with band energies, 2 runs (4 atoms, 486 k-points): 10 s (bands at 135 k-points) and 16 s (bands at 64 k-points) on 4 vCPUs (Intel Xeon).", "r²SCAN+rVV10 single point with band energies, 3 runs (4 atoms, 486 k-points): from 4 s (bands at 336 k-points) to 9 s (bands at 320 k-points) on 16 vCPUs, summing to 20 s.", "BoltzTraP2, band interpolation and Boltzmann transport, 3 runs (4 atoms, 4 bands): from 4 s (64 irreducible k-points) to 4 s (336 irreducible k-points) on 4 vCPUs (AMD EPYC), summing to 12 s.", "Together these used 7.9 vCPU-minutes."]}}